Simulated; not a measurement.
{"formula": "LuRhO3", "space_group": "Pnma", "property": "spin–orbit splittings at the band edges", "method": {"name": "r²SCAN with spin–orbit coupling", "program": "dft", "known_error": "In our tests on 11 semiconductors with no atom heavier than tellurium, r²SCAN's split-off energies were typically 5% under the measured ones (in Carrier and Wei, arXiv:cond-mat/0403409), while its gaps are usually too narrow, and its spin splittings have had only one test against measurement (Sakano et al., arXiv:1205.3005)."}, "notes": ["The bands, and so the gap, were made self-consistent with spin–orbit coupling, with no atom moved.", "The crystal has an inversion, which with time reversal keeps every level twofold, so no band's spins are split.", "r²SCAN puts lutetium's filled 4f level too high, so it may form the valence top here or mix into it, where a real crystal's doesn't.", "The remaining notes are on the crystal's structure and ground state.", "In our tests on compounds of Rh, Ir, Pd, Pt or Au with oxygen or a halogen, the gap in r²SCAN was typically 30 to 50% narrower than HSE06's, which may itself be too wide."], "structure": {"cell": {"a": 5.687, "b": 7.514, "c": 5.176}, "sites": [["Lu", "4c", 0.0846, 0.25, 0.4688], ["Rh", "4a", 0, 0, 0], ["O", "4c", 0.4426, 0.25, 0.6414], ["O", "8d", 0.1883, 0.5655, 0.6754]], "relaxed_in": "r²SCAN", "starting_structure": "a calculated one from the Materials Project"}, "values": {"r²SCAN_gap_without_the_coupling_eV": 1.37, "r²SCAN_gap_with_the_coupling_eV": 1.34, "valence_top_at": "Γ", "conduction_bottom_at": "Γ", "valence_spin_splitting_meV": 0, "valence_spin_splitting_coefficient_α_eV_Å": 0, "conduction_spin_splitting_meV": 0, "conduction_spin_splitting_coefficient_α_eV_Å": 0}, "measured": ["Measured: band gap 2.2 eV (perovskite, approximate value).", "Measured: band gap 2.2 eV (perovskite, approximate).", "Measured: band gap 2.2 eV."], "ground_state": {"method": "r²SCAN", "program": "dft", "energy_above_hull_meV_per_atom": 0, "magnetic_order": "none"}, "notes_on_the_results": {"notes": ["Without the coupling, neither edge is a threefold level that lies clear of the other bands, so no split-off energy is given."]}, "run_times": {"this_property": ["r²SCAN+SOC single point with band energies (20 atoms, 54 k-points, with a search for the band edges over many further k-points): 24 s on 16 vCPUs (AMD EPYC)."]}}